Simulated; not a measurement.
{"formula": "NiSnO3", "space_group": "R3c", "property": "surface energy and band edges", "of": {"face": "(1 0 -1 1)", "terminations": ["half a plane of O, with Ni at 0.43 Å, O at 0.85 Å and O at 1.28 Å beneath it as cut", "half a plane of O, with Sn at 0.45 Å, O at 0.87 Å and O at 1.31 Å beneath it as cut"]}, "method": {"name": "r²SCAN+U (U = 2.4 eV on Ni) on a slab", "program": "dft"}, "notes": ["Those differ slightly, which adds to the error of any difference between the runs, and can by itself fail a check.", "The cut leaves half of one plane on each side, and a face that ends in a whole plane can have very different values.", "The cut breaks 11.7 Ni–O (2.05 to 2.13 Å) and 11.7 Sn–O (2.03 to 2.13 Å) bonds per nm², for the two new faces together.", "The slab's two sides differ, so its energy and stress are their means, and any pair of numbers is in the order of the terminations.", "With a U, the d or f electrons at a face may have several states, and no other was sought.", "The slab is bare and stoichiometric. A learned potential (PET-OMat) chose its cut and starting positions, from which r²SCAN+U relaxed it, with its middle held.", "The values leave out spin–orbit coupling.", "The remaining notes are on the crystal's structure and ground state.", "In our tests on oxides of divalent Mn or Ni, the gap in r²SCAN with a U was mostly too narrow, by up to 1.8 eV.", "r²SCAN+U can choose the wrong magnetic order, or give one to a crystal that really has none."], "caution": "Some of these results are doubtful; see the notes after them.", "structure": {"cell": {"a": 5.221, "c": 14.012}, "sites": [["Ni", "6a", 0, 0, 0], ["Sn", "6a", 0, 0, 0.2048], ["O", "18b", 0.0332, 0.3647, 0.2691]], "relaxed_in": "r²SCAN+U (U = 2.4 eV on Ni)", "starting_structure": "a calculated one from the Alexandria database", "slab": {"atoms": 100, "thickness_A": 21.5, "surface_cell": {"a": 5.22, "b": 9.82, "gamma": 90.0}}}, "values": {"mean_surface_energy_J_per_m2": null, "ionisation_energy_eV": null, "electron_affinity_eV": null}, "ground_state": {"method": "r²SCAN+U", "program": "dft", "energy_above_hull_meV_per_atom": 22, "magnetic_order": "antiferromagnetic"}, "notes_on_the_results": {"notes": ["The slab, or the cell that it's set against, may not have kept the crystal's state of spins and orbitals, since the slab has under a quarter of that cell's gap. So its figures are unreliable, and none is given as a value.", "The remaining notes are on the crystal's structure and ground state.", "Learned potentials relaxed some other structures of this formula and put them higher, and DFT didn't calculate them, so one may still be lower."], "on_the_method": {"known_error": "None applies, since it gives no value."}}, "run_times": {"this_property": ["The learned potential PET-OMat, first guess at the structure, which DFT may not use (10 atoms): 12 s on 4 vCPUs (AMD EPYC).", "The learned potential PET-OMat, screening and relaxations of candidate slabs, 4 runs (at most 96 atoms): from 55 s (1 face) to 4.0 min (13 faces) on 16 vCPUs, summing to 7.4 min.", "r²SCAN+U relaxation in a fixed cell, 8 runs (spin-polarised, cell with vacuum): from 38 s (30 atoms, 16 k-points, 5 steps) to 16 min (100 atoms, 28 k-points, 6 steps) on 16 vCPUs (AMD EPYC), summing to 32 min.", "r²SCAN+U single point, 17 runs (spin-polarised): from 26 s (40 atoms, 6 k-points, cell with vacuum) to 9.4 min (60 atoms, 66 k-points, cell with vacuum) on 16 vCPUs (AMD EPYC), summing to 52 min.", "r²SCAN+U single point, 5 runs (spin-polarised): from 20 s (10 atoms, 96 k-points) to 66 s (20 atoms, 72 k-points) on 4 vCPUs (AMD EPYC), summing to 2.7 min.", "r²SCAN+U single point, 2 runs (100 atoms, 66 k-points, spin-polarised, cell with vacuum): 19 min each on 32 vCPUs (AMD EPYC).", "r²SCAN+U single point with band energies (60 atoms, 12 k-points, bands at 29 k-points, spin-polarised, cell with vacuum): 2.6 min on 16 vCPUs (AMD EPYC).", "r²SCAN+U single point with band energies (10 atoms, 4×4×4 k-mesh, bands at 1 k-point, spin-polarised): 12 s on 4 vCPUs (AMD EPYC).", "HSE06 single point with band energies (10 atoms, 4×4×4 k-mesh, bands at 1 k-point, spin-polarised): 40 s on 16 vCPUs (AMD EPYC).", "HSE06 single point, 2 runs (spin-polarised, cell with vacuum): 23 min (40 atoms, 6 k-points) and 2.5 h (30 atoms, 16 k-points) on 16 vCPUs (AMD EPYC).", "r²SCAN+U single point (50 atoms, 16 k-points, spin-polarised, cell with vacuum): 5.8 min on 16 vCPUs (AMD EPYC).", "r²SCAN+U single point (50 atoms, 110 k-points, spin-polarised, cell with vacuum): 21 min on 32 vCPUs (AMD EPYC).", "HSE06 single point, unfinished (60 atoms, 12 k-points, spin-polarised, cell with vacuum): 6.6 h on 16 vCPUs (AMD EPYC).", "Together these used 209 vCPU-hours.", "These runs were for 5 cuts of its faces together."]}}